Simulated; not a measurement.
{"formula": "AgGaS2", "space_group": "Pna2_1", "property": "point defect", "of": {"defect": "S vacancy", "site": ["S", "4a", 0.1001, 0.1404, 0.6097]}, "method": {"name": "r²SCAN supercell at one k-point, searched from several starting structures in PBEsol, corrected for its size, and set against HSE06's band edges", "program": "VASP 6.6.1, with our DFT code for the band edges and the permittivity, and pydefect 0.10.1 for the correction", "known_error": "Seven anion vacancies' levels were 0.6 eV from measured ones on average; formation energies were 0.5 eV off for Schottky and Frenkel pairs, nearly all in halides, and a like calculation of neutral oxygen vacancies was 0.8 eV off."}, "notes": ["The remaining notes are on the crystal's structure and ground state.", "r²SCAN puts Cu's and Ag's filled d levels too high, so such a compound's gap is typically 0.6 to 1.1 eV too narrow, and can close."], "caution": "Some of these results are doubtful; see the notes after them.", "structure": {"cell": {"a": 6.631, "b": 8.043, "c": 6.478}, "sites": [["Ag", "4a", 0.0856, 0.1263, 0], ["Ga", "4a", 0.0689, 0.6261, 0.008], ["S", "4a", 0.0589, 0.6083, 0.6545], ["S", "4a", 0.1001, 0.1404, 0.6097]], "relaxed_in": "r²SCAN", "starting_structure": "a guess, made by putting other elements into another crystal's structure, and relaxing or resizing it with learned potentials"}, "values": {"host_band_gap_eV": 2.38, "stable_charges": [2, 0, -1, -2], "transition_levels": [{"charges": "+2/0", "above_valence_band_eV": 0.92, "below_conduction_band_eV": 1.46}, {"charges": "0/-1", "above_valence_band_eV": 1.78, "below_conduction_band_eV": 0.61}, {"charges": "-1/-2", "above_valence_band_eV": 2.33, "below_conduction_band_eV": 0.05}], "formation_energy_with_fermi_level_at_valence_band_top_eV": {"+2": -0.09, "0": 1.75, "-1": 3.53, "-2": 5.86}, "formation_energy_with_fermi_level_in_mid_gap_eV": 1.75, "growth_for_these_energies": {"favours_the_defect": "most", "chemical_potentials_from_elements_at_0_K_eV": {"S": -0.97}, "in_equilibrium_with": ["elemental Ag", "solid GaS from the Materials Project"]}, "opposite_growth": {"chemical_potentials_from_elements_at_0_K_eV": {"S": 0.0}, "in_equilibrium_with": ["elemental S"], "adds_to_formation_energy_eV": 0.97}, "unpaired_electrons": {"+2": 0, "0": 0, "-1": 1, "-2": 0}, "capture_of_a_carrier": {"charge_before": -1, "captures": "hole", "zero_phonon_line_eV": 1.78, "relaxation_energy_eV": 0.2, "mean_phonon_energy_meV": null, "huang_rhys_factor": null, "classical_barrier_to_nonradiative_capture_eV": null, "emission_peak_if_radiative_eV": 1.58, "emission_width_at_300_K_eV": 0.26}}, "ground_state": {"method": "r²SCAN", "program": "our DFT code", "energy_above_hull_meV_per_atom": 0, "magnetic_order": "none"}, "notes_on_the_results": {"notes": ["Charges from +2 to −2 were calculated, in a supercell of 64 atoms whose images lie 12.3 Å apart. There, at one mean-value k-point, away from Γ, VASP relaxed 14 defect structures with PBEsol, and then, with r²SCAN, the best at each charge that the defect held. A relaxation stops, often at its first step in the second functional, once it is predicted to gain under 4 meV more in the first or 8 meV in the second, and that gain is counted. One that runs out of steps may have up to 50 meV left. The size correction (after Kumagai and Oba) uses a static permittivity of 8.7 to 9.1 by axis. Of two sites it is on the one that is lowest at a charge of +2, by 0.43 eV in PBEsol. Its other charges were started only there, and on another site its levels may differ.", "Aligned by the mean electrostatic potential, HSE06's valence-band top lies 0.48 eV below r²SCAN's, and its conduction-band bottom 0.22 eV above r²SCAN's, whose gap is 1.68 eV with the supercell's settings. Unless it is said below, a deep level stays put while those edges move, so its depth changes by that edge's shift.", "The level (+2/0) takes more than one electron at once (negative U), and there the charge +1 lies 0.53 eV higher with its electron self-trapped (and its self-interaction taken out).", "At a charge of +2, its 2 nearest Ga (at first 2.29 Å away) move about 0.85 Å outwards, and its 2 nearest Ag (at first 2.53 to 2.57 Å away) move about 0.75 Å outwards. At a charge of 0, its 2 nearest Ga (at first 2.29 Å away) move about 0.45 Å inwards, and its 2 nearest Ag (at first 2.53 to 2.57 Å away) move about 0.7 Å outwards. At a charge of −1, with one unpaired electron and 58% of the atoms' spin on two Ga, one Ag and one S, one Ag atom nearby moves 1.3 Å towards the site, and then has 2 Ga at 2.63 to 2.75 Å, 2 Ag at 2.73 to 3.38 Å and 2 S at 2.76 to 2.87 Å, while one other Ag atom moves 0.8 Å towards the site. At a charge of −2, one Ag atom nearby moves 1.3 Å towards the site, and then has 2 Ga at 2.53 to 2.75 Å, 2 S at 2.70 to 2.91 Å and 1 Ag at 2.75 Å, while one other Ag atom moves 0.8 Å towards the site.", "At a charge of −1 the defect can capture a hole from the valence-band top, which frees 1.78 eV. The atoms then rearrange, by 29.1 amu^½ Å in mass-weighted distance, and give 0.20 eV to phonons, so the emission peaks at 1.58 eV. Of that relaxation, 0.08 eV is the correction for the cell's size, mostly for the ions' polarisation beyond it. The motion and its forces are only those within the cell. An atom moves by 1.5 Å or more, so that distance is too long if a like site lies nearer. By the forces that set off that motion, the phonons' mean energy is 37 meV, and so the Huang–Rhys factor is 5.3. That makes the band 0.20 eV wide at half its height in the cold, and 0.26 eV at 300 K. The two states' parabolas cross 3.2 eV up, which is the classical barrier to capture without light. Any error in HSE06's gap passes into these energies. One pair of parabolas doesn't describe so long a move, so the phonons' energy, the Huang–Rhys factor and the barrier can't be trusted. In our tests in GaN, this method's emission peaks were 0.15 to 0.9 eV too low.", "That near the conduction-band bottom, and at so high a charge, (−1/−2) may not lie in the gap at all, given the error of the correction for the cell's size.", "With the Fermi level at the valence-band top, the formation energy is 1.36 eV at a charge of +1. By these runs that charge is never stable.", "With the Fermi level less than 0.04 eV above the valence-band top its energy is below zero, so it would form until it had pushed the Fermi level back.", "The level (−1/−2) lies inside r²SCAN's own conduction band, and would leave the gap if it moved with that edge to HSE06's. Only the nearest neighbours are listed, so longer bonds may be left out.", "Another form of this crystal is 3 meV per atom lower, so this one may be unstable to a distortion that this supercell can't hold."]}, "run_times": {"this_property": ["Our DFT code, r²SCAN single point (16 atoms, 36 k-points): 17 s on 4 vCPUs (AMD EPYC).", "Our DFT code, HSE06 single point with band energies (16 atoms, 36 k-points, bands at 1 k-point): 1.8 min on 16 vCPUs (AMD EPYC).", "Our DFT code, r²SCAN single point with band energies (16 atoms, 64 k-points, bands at 4 k-points): 21 s on 4 vCPUs (AMD EPYC).", "Our DFT code, r²SCAN DFPT Γ-point phonons, permittivity and Born charges with their ground state (16 atoms, 48 k-points, further k-points of its own for the field's response): 1.9 min on 16 vCPUs (AMD EPYC).", "pydefect, finite-size charge corrections, 20 runs: 2 s each on 4 vCPUs (Intel Xeon), summing to 40 s.", "Its runs, timed or not, include those on the perfect crystal, and any on an element, but not those behind its hull of competing phases."]}}